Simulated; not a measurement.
{"formula": "Mg4IrAg3", "space_group": "P4/mmm", "property": "Mössbauer parameters", "of": {"nucleus": "193Ir"}, "method": {"name": "r²SCAN", "program": "dft", "known_error": "These runs use's own PAW data, which differ from the ground state's."}, "notes": ["Spin–orbit coupling is left out, which can move the gradients at and beside Ir. In our tests it moved some heavy elements' by next to nothing, and Bi's in Bi₂Se₃ by over half."], "structure": {"cell": {"a": 3.212, "c": 13.252}, "sites": [["Mg", "2g", 0, 0, 0.1083], ["Mg", "2g", 0, 0, 0.3702], ["Ir", "1c", 0.5, 0.5, 0], ["Ag", "1d", 0.5, 0.5, 0.5], ["Ag", "2h", 0.5, 0.5, 0.2389]], "relaxed_in": "r²SCAN", "starting_structure": "a calculated one from the Alexandria database"}, "values": {"sites": {"Ir": {"isomer_shift_mm_per_s": -0.33, "quadrupole_splitting_mm_per_s": 1.36, "Vzz_1e21_V_per_m2": 8.8, "asymmetry": 0, "Vzz_axis": "along c"}}}, "ground_state": {"method": "r²SCAN", "program": "dft", "energy_above_hull_meV_per_atom": 0, "magnetic_order": "none"}, "notes_on_the_results": {"notes": ["The parameters are for atoms at rest. Velocities are for the γ ray of 73 keV. The splitting has the sign of eQVzz, for the ground level's tabulated quadrupole moment Q of +751 mb (Stone, IAEA, INDC(NDS)-0833, 2021).", "By Löwdin's projections in the DFT code, Ir's d orbitals hold 8.67 electrons, and dxy + dx²−y² − (dxz + dyz)/2 − dz² is −0.10, with z along the axis of Vzz. These counts move charge from anions to cations, so they compare only between sites with like neighbours, and to about 0.03 electron. A positive imbalance makes Vzz more positive, but uneven p orbitals, which aren't counted, often outweigh it.", "The isomer shift is against Ir metal, from the density at the nucleus by a straight line that is fitted to the measured shifts of 7 sites. So few sites make the known error itself unsure, and five of them are complex ions, which we calculated in salts of our own choice."]}, "run_times": {"this_property": ["r²SCAN single point with electric field gradients (8 atoms, 2,888 k-points): 48 s on 4 vCPUs (Intel Xeon).", "r²SCAN single point with electric field gradients on a coarser k-mesh as a check (8 atoms, 1,350 k-points): 39 s on 4 vCPUs (Intel Xeon).", "r²SCAN single point (8 atoms, 676 k-points): 20 s on 4 vCPUs (AMD EPYC).", "Together these used 7.1 vCPU-minutes."]}}